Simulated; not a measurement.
{"series": "Capture at the (0/-1) level of interstitials in zinc-blende GaP", "what_changes": "the atom that is put in", "about": "These values are gathered from the members' own records, and the series may have further members that aren't given here. A pair of members is compared in the methods that have both. The methods disagree on it if two put it in opposite orders, each by more than any stated margin, and it's otherwise too close to tell if one is within that margin. Signs are counted likewise. A percentage is null where the mean size is within the margin. Agreement between methods doesn't show that they're right.", "quantities": [{"quantity": "the level above the valence band, in eV", "methods_and_checks": ["DFT, in supercells of 120 to 224 sites, with the screened hybrid HSE06, r²SCAN with 1/ε∞ of exact exchange (DD-r²SCAN), the middle-range hybrid HISS and plain r²SCAN. Each has its own band edges and its own curves, along the line between the two charges' minima. A small v is a vacancy. HSE06's levels passed their lab check, missing 55 measured ones, mostly in Si, Ge and GaN, by 0.13 eV on average (10% of the gap), while HISS's and r²SCAN's failed it. HSE06's differences within a host missed by 0.14 eV, nearly their own mean size, its only three in oxides were about 0.4 eV too shallow, and no gate oxide or silicon nitride was checked."], "members": [{"member": "P_i", "note": "Its own record has further notes.", "HSE06": 1.26, "DD-r²SCAN": 1.3, "HISS": 1.48, "r²SCAN": 1.0}, {"member": "Ga_i", "note": "0 is never the stable charge. Its own record has further notes.", "HSE06": 1.64, "DD-r²SCAN": 1.68, "HISS": 1.92, "r²SCAN": 1.34}], "agreement": {"margin": 0.03, "all methods": {"on_each_member's_sign": {"agree": 2, "disagree": 0}, "on_each_pair's_order": {"agree": 1, "disagree": 0}}, "DD-r²SCAN against HSE06": {"on_each_member's_sign": {"agree": 2, "disagree": 0}, "on_each_pair's_order": {"agree": 1, "disagree": 0}, "mean_difference": 0.04, "mean_absolute_difference_as_percent_of_the_mean_size": 2.8, "mean_absolute_difference_in_changes_between_members_as_percent_of_their_mean_size": 0.0}, "HISS against HSE06": {"on_each_member's_sign": {"agree": 2, "disagree": 0}, "on_each_pair's_order": {"agree": 1, "disagree": 0}, "mean_difference": 0.25, "mean_absolute_difference_as_percent_of_the_mean_size": 17.2, "mean_absolute_difference_in_changes_between_members_as_percent_of_their_mean_size": 15.8}, "r²SCAN against HSE06": {"on_each_member's_sign": {"agree": 2, "disagree": 0}, "on_each_pair's_order": {"agree": 1, "disagree": 0}, "mean_difference": -0.28, "mean_absolute_difference_as_percent_of_the_mean_size": 19.3, "mean_absolute_difference_in_changes_between_members_as_percent_of_their_mean_size": 10.5}}}, {"quantity": "the mean of the two charges' relaxation energies, in eV", "methods_and_checks": ["DFT, in supercells of 120 to 224 sites, with the screened hybrid HSE06, r²SCAN with 1/ε∞ of exact exchange (DD-r²SCAN), the middle-range hybrid HISS and plain r²SCAN. Each has its own band edges and its own curves, along the line between the two charges' minima. A small v is a vacancy. These missed their lab check: 20 in HSE06, mostly in GaN, were too large by 0.17 eV on average (53% of their mean), as an offset and not a factor, though changes within a host were good to 28%."], "members": [{"member": "P_i", "note": "Its own record has further notes.", "HSE06": 0.3, "DD-r²SCAN": 0.3, "HISS": 0.36, "r²SCAN": 0.27}, {"member": "Ga_i", "note": "0 is never the stable charge. Its own record has further notes.", "HSE06": 0.26, "DD-r²SCAN": 0.27, "HISS": 0.3, "r²SCAN": 0.24}], "agreement": {"margin": 0.03, "all methods": {"on_each_member's_sign": {"agree": 2, "disagree": 0}, "on_each_pair's_order": {"agree": 0, "disagree": 0, "too_close_to_tell": 1}}, "DD-r²SCAN against HSE06": {"on_each_member's_sign": {"agree": 2, "disagree": 0}, "on_each_pair's_order": {"agree": 0, "disagree": 0, "too_close_to_tell": 1}, "mean_difference": 0.005, "mean_absolute_difference_as_percent_of_the_mean_size": 1.8, "mean_absolute_difference_in_changes_between_members_as_percent_of_their_mean_size": 25.0}, "HISS against HSE06": {"on_each_member's_sign": {"agree": 2, "disagree": 0}, "on_each_pair's_order": {"agree": 1, "disagree": 0}, "mean_difference": 0.05, "mean_absolute_difference_as_percent_of_the_mean_size": 17.9, "mean_absolute_difference_in_changes_between_members_as_percent_of_their_mean_size": 50.0}, "r²SCAN against HSE06": {"on_each_member's_sign": {"agree": 2, "disagree": 0}, "on_each_pair's_order": {"agree": 0, "disagree": 0, "too_close_to_tell": 1}, "mean_difference": -0.025, "mean_absolute_difference_as_percent_of_the_mean_size": 8.9, "mean_absolute_difference_in_changes_between_members_as_percent_of_their_mean_size": 25.0}}}]}